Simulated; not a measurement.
{"material": "amorphous Ga₁₂Se₅₃S₃₅", "family": "infrared chalcogenide glasses", "design": {"base": "Se", "second": "S", "second_percent": 35, "third": "Ga", "third_percent": 12, "fourth": null, "fourth_percent": 0}, "nominal_atomic_percent": {"Ga": 12.0, "S": 35.0, "Se": 53.0}, "method": "A learned potential (a NEP) made 4 melts of about 100 atoms at 1400 K. The DFT code then cooled them on r²SCAN+rVV10's own forces, from 1200 to 300 K at 14 K/ps under 0.3 GPa, at Γ, with large-core PAW datasets, a cutoff of 300 eV, a smearing of 0.15 eV, steps of 7 fs and a loose convergence of the electrons. It then relaxed the atoms and the volume at 0 K, with its usual datasets. The load was chosen to bring six trial glasses near their measured densities when a learned potential cooled them. So fast a quench leaves more disorder than a real glass has, and the composition may really crystallise or unmix. The DFT code calculated the cells in r²SCAN+rVV10 at Γ, without spin. A cell counts as relaxed if no force is over 0.15 eV/Å. A learned potential proposes how the ions follow a strain or a field, and directions in which it slides are pinned. That can leave one cell's modulus a fifth too high. The moduli are Voigt's averages, an upper bound. Neighbours are counted within 0.4 Å of the sum of their covalent radii but not across four-membered rings, and their means are over the atoms. The mean bond length averages each kind of bond's median. The formation energy is from the elements' crystals, in the same build and at the same cutoff but on their own k-meshes, with no correction. The electrons' responses are plain r²SCAN's. ε∞ and the Born charges are by perturbation theory, on a shifted 2×2×2 mesh. The spectrum is the DFT code's, of independent electrons on a 2×2×2 mesh, with the empty bands raised by HSE06's shift. Tauc's line is fitted where α is 100,000 to 400,000 per cm. The index is at 1550 nm, from that spectrum alone. The index leaves out the defects' absorption, below the Tauc gap or under 0.25 eV in r²SCAN. From that cut up to the foot of the range of Tauc's fit, or to 0.2 eV above the cut if that is higher, ε₂ is capped by a curve of Tauc's form, (1 − cut/E)², which is scaled to meet the spectrum there, so that ε₂ falls to zero with no step. That shape is a choice. The index's standard error holds the cut and the cap still. A nearly gapless cell's index can be a fifth from the others'. The gap between a cell's HSE06 levels is left out where its gap at Γ in r²SCAN+rVV10 is under 0.25 eV, as such a cell may have a lower state with spin.", "check_against_measurements": "None of these values has been checked against measurements.", "density_g_per_cm3": {"mean": 3.581, "standard_error": 0.016, "cells": 4}, "youngs_modulus_gpa": null, "refractive_index": {"mean": 2.409, "standard_error": 0.011, "cells": 4}, "static_dielectric_constant": {"mean": 8.067, "standard_error": 0.117, "cells": 2}, "tauc_gap_ev": {"mean": 1.647, "standard_error": 0.034, "cells": 4}, "mean_coordination": {"mean": 2.355, "standard_error": 0.01, "cells": 4}, "mean_bond_length_angstrom": {"mean": 2.299, "standard_error": 0.005, "cells": 4}, "formation_energy_ev_per_atom": {"mean": -0.105, "standard_error": 0.003, "cells": 4}, "reuss_lower_bound_on_youngs_modulus_gpa": null, "neighbours": {"Ga": {"S": {"number": 1.729, "median_distance_angstrom": 2.281}, "Se": {"number": 2.271, "median_distance_angstrom": 2.446}}, "S": {"Ga": {"number": 0.593, "median_distance_angstrom": 2.281}, "S": {"number": 0.571, "median_distance_angstrom": 2.038}, "Se": {"number": 0.929, "median_distance_angstrom": 2.218}}, "Se": {"Ga": {"number": 0.514, "median_distance_angstrom": 2.446}, "S": {"number": 0.613, "median_distance_angstrom": 2.218}, "Se": {"number": 1.028, "median_distance_angstrom": 2.357}}}, "spectrum": {"note": "Near and below the gap it includes the defect states that so fast a quench leaves. There one cell's transition can dominate, and so coarse a mesh can exaggerate it. Points that those lowest transitions dominate are left out.", "photon_energy_ev": [1.1, 1.6, 2.1, 2.6, 3.1, 3.6, 4.1, 4.6], "epsilon_2": [1.194, 0.25, 0.532, 2.542, 4.511, 5.434, 6.113, 6.149]}, "each_cells_hse06_gap_between_levels_at_gamma_ev": [null, 2.165, 2.085, null], "hse06_shift_of_the_spectrum_ev": 0.578, "each_cells_refractive_index": [2.417, 2.411, 2.431, 2.378], "notes_on_the_results": {"why_null": "Values of youngs_modulus_gpa and reuss_lower_bound_on_youngs_modulus_gpa that aren't known to be sound are left out.", "remarks": ["Cell 1 gave no response to a field. Its gap in r²SCAN is under 0.25 eV, at Γ or on a 2×2×2 mesh, which is too narrow for a response to a field.", "Cell 4 gave no response to a field. Its gap in r²SCAN is under 0.25 eV, at Γ or on a 2×2×2 mesh, which is too narrow for a response to a field.", "HSE06's highest filled and lowest empty levels at Γ may be a defect's.", "HSE06's shift is how much further apart it puts the six levels on each side of the gap, on average, than r²SCAN does.", "Tauc's line is fitted to the cells' mean r²SCAN spectrum of independent electrons, raised by HSE06's shift, where α is 100,000 to 400,000 cm⁻¹.", "The cells that have a spectrum have a mean density of 3.581 g/cm³.", "The index depends on the place and the shape of its cut. With a linear ramp from 0.2 eV below the cut to 0.2 eV above it, in place of the cap, it would be 2.412."]}, "run_times": ["melt and quench on a learned NEP in LAMMPS, and an anneal on PET-MAD-S 1.6, of which only 4 hot melts are used here, 6 runs (100 atoms): 1,373 to 1,753 s each on 4 vCPUs (AMD EPYC).", "r²SCAN+rVV10 dynamics in the DFT code, for one of a quench's four stages, 16 runs (100 atoms): 238 to 451 s each on one H100.", "r²SCAN+rVV10 relaxation, 4 runs (100 atoms): 344 to 388 s each on 8 vCPUs (Intel Xeon).", "r²SCAN optical spectrum and HSE06 levels in the DFT code, 4 runs (100 atoms): 153 to 205 s each on 16 vCPUs (AMD EPYC, Intel Xeon).", "r²SCAN+rVV10 elastic constants in the DFT code, with the ions' moves proposed by the learned potential PET-MAD-S 1.6, 4 runs (100 atoms): 183 to 320 s each on 16 vCPUs (AMD EPYC, Intel Xeon).", "r²SCAN response to a field in the DFT code, 2 runs (100 atoms): 18 to 24 s each on one H100.", "r²SCAN+rVV10 force constants in the DFT code, along moves proposed by the learned potential PET-MAD-S 1.6, 2 runs (100 atoms): 155 to 174 s each on 16 vCPUs (AMD EPYC)."]}